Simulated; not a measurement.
{"formula": "Ca2PtGa7", "space_group": "P-4m2", "property": "Bader charges", "method": {"name": "r²SCAN, with Bader's analysis of the density", "program": "our DFT code", "known_error": "In our tests on over 100 crystals, our DFT code's and VASP's mean charges of an element differed by 0.01 e in the median, and by about 0.3 e at most, in perchlorates, where our DFT code's match a calculation with all the electrons."}, "notes": ["Sites are numbered by element in the order of the structure's list, and are given only where an element's atoms differ by 0.05 e or more.", "A Bader charge is not an oxidation state: in a salt it's usually smaller, and in an alloy it also counts how the atoms share the space.", "Our own script averages the atoms' charges, and gives any maximum of the density on a bond between two like atoms of a non-metal or metalloid to those atoms.", "Electrons between the atoms, as in an electride, count as an atom's unless the density has a maximum there.", "The values leave out spin–orbit coupling."], "values": {"mean_charges_e": {"Ca": 1.41, "Pt": -1.29, "Ga": -0.22}, "charges_of_unlike_sites_e": {"Ga1": 0.03, "Ga2": -0.16, "Ga3": -0.17, "Ga4": -0.52, "Ga5": -0.1}, "mean_basin_volumes_Å3": {"Ca": 14.3, "Pt": 25.6, "Ga": 19.7}}, "structure": {"cell": {"a": 4.201, "c": 10.895}, "sites": [["Ca", "2g", 0, 0.5, 0.2391], ["Pt", "1a", 0, 0, 0], ["Ga", "1b", 0.5, 0.5, 0], ["Ga", "1c", 0.5, 0.5, 0.5], ["Ga", "1d", 0, 0, 0.5], ["Ga", "2g", 0, 0.5, 0.6403], ["Ga", "2g", 0, 0.5, 0.8675]], "relaxed_in": "r²SCAN", "starting_structure": "a calculated one from the Alexandria database"}, "ground_state": {"method": "r²SCAN", "program": "our DFT code", "energy_above_hull_meV_per_atom": 39, "magnetic_order": "none"}, "run_times": {"this_property": ["Our DFT code, r²SCAN single point with Bader charges (10 atoms, 432 k-points): 51 s on 4 vCPUs (Intel Xeon)."]}}